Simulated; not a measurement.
{"formula": "NiPdAs", "space_group": "P-62m", "property": "vacancy", "of": {"defect": "Ni vacancy", "charge": 0}, "method": {"name": "r²SCAN supercell, relaxed in a fixed cell", "program": "dft", "known_error": "In 25 pure metals the vacancy's energy was 0.3 eV from the measured one on average and up to 1.1 eV off; no alloy or metallic compound was checked, and of magnetic compounds only two oxides, whose O vacancies were 0.3 and 0.9 eV too high."}, "notes": ["It is in a supercell of 54 atoms that repeats every 9.7 Å.", "In the compound the chemical potential of Ni is at most its element's, and wherever it is lower, the vacancy costs less by as much.", "The remaining notes are on the crystal's structure and ground state.", "A real form can lie above another if it is made at high pressure or temperature. DFT can also misrank two forms, as r²SCAN puts rutile above anatase, and hcp Co above bcc."], "caution": "The crystal's structure or ground state is in some doubt; see the notes after the results.", "values": {"formation_energy_with_its_atom_put_in_its_element_eV": 0.39, "the_same_with_no_atom_moved_eV": 0.45, "element_as": "ferromagnetic fcc Ni (space group Fm-3m)", "change_of_net_moment_muB": 0.0}, "structure": {"cell": {"a": 6.176, "c": 3.753}, "sites": [["Ni", "3f", 0.2492, 0, 0], ["Pd", "3g", 0.5884, 0, 0.5], ["As", "1b", 0, 0, 0.5], ["As", "2c", "1/3", "2/3", 0]], "relaxed_in": "r²SCAN", "starting_structure": "a calculated one from the Materials Project"}, "ground_state": {"method": "r²SCAN", "program": "dft", "energy_above_hull_meV_per_atom": 27, "magnetic_order": "none"}, "notes_on_the_results": {"notes": ["Relaxing moves the nearest atoms: 4 As by 0.02 Å inwards; 2 Ni by 0.01 Å inwards; 2 Pd by 0.04 Å inwards on average.", "A learned potential (PET-OMat) gave DFT its first guess, and found no other low minimum by pushing the atoms around this vacancy.", "The remaining notes are on the crystal's structure and ground state.", "The crystal lies 27 meV per atom above another structure of this formula, one built by analogy with a form of NiPdTe, in space group Pnma."]}, "run_times": {"this_property": ["The learned potential PET-OMat, relaxations of a supercell with a vacancy (53 atoms, 1 defect position): 26 s on 16 vCPUs (AMD EPYC).", "r²SCAN relaxation in a fixed cell, 2 runs (3×3×3 k-mesh, 4 steps): 58 s (53 atoms) and 69 s (54 atoms) on 16 vCPUs (AMD EPYC).", "r²SCAN single point, 4 runs (53 atoms): from 44 s (3×3×3 k-mesh) to 3.8 min (6×6×6 k-mesh) on 16 vCPUs (AMD EPYC), summing to 7.9 min.", "r²SCAN single point, 2 runs (9 atoms): 12 s (162 k-points) and 53 s (1,296 k-points) on 4 vCPUs (AMD EPYC).", "Together these used 2.9 vCPU-hours.", "Its runs, timed or not, include those on the perfect crystal, but not any shared ones behind its element's energy."]}}